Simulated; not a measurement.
{"formula": "CeAcB12", "space_group": "P4/mmm", "property": "plasma frequency and Fermi velocity", "method": {"name": "r²SCAN", "program": "The DFT code and BoltzTraP2 26.3.1", "known_error": "In our tests on 28 metals, its plasma frequencies missed the measured ones by 13% in the median and were mostly too high, most of all in the magnets Fe and FeSn, at 1.7 and 2.6 times the measured."}, "notes": ["BoltzTraP2 interpolated the bands from 2175 irreducible k-points. The sums over the Fermi surface are at 300 K, without spin–orbit coupling. The plasma frequency is Drude's, unscreened. All electrons are taken to have one mean free path λ, which isn't calculated. Correlations that make electrons heavier are left out.", "These are the figures of the magnetic order that is given, and can change much with that order.", "Where Ce's 4f states lie at the Fermi level, their correlation can make the real velocity and plasma frequency far lower.", "The remaining notes are on the crystal's structure and ground state.", "r²SCAN leaves the 4f electron of trivalent Ce at the Fermi level, which can make an insulator a metal. A partly filled 4f shell has several states in r²SCAN, and a calculation can end in one that is up to 0.1 eV per atom above the lowest.", "r²SCAN can give a metal moments that are too large, or that the real one lacks, and can choose the wrong order."], "caution": "The crystal's structure or ground state is in some doubt; see the notes after the results.", "structure": {"cell": {"a": 4.17, "c": 8.341}, "sites": [["Ce", "1a", 0, 0, 0], ["Ac", "1b", 0, 0, 0.5], ["B", "2h", 0.5, 0.5, 0.0989], ["B", "2h", 0.5, 0.5, 0.3986], ["B", "8t", 0.2003, 0.5, 0.2476]], "relaxed_in": "r²SCAN", "starting_structure": "a calculated one from the Alexandria database"}, "values": {"plasma_frequency_eV": 4.41, "rms_fermi_velocity_1e5_m_per_s": 6.87, "resistivity_times_mean_free_path_1e-16_ohm_m2": 18.3, "lowest_plasma_frequency_eV": 4.4, "highest_plasma_frequency_eV": 4.41, "resistivity_times_mean_free_path_along_best_axis_1e-16_ohm_m2": 17.8, "resistivity_times_mean_free_path_along_worst_axis_1e-16_ohm_m2": 19.4}, "ground_state": {"method": "r²SCAN", "program": "dft", "energy_above_hull_meV_per_atom": 0, "magnetic_order": "antiferromagnetic", "kind_of_order_is_decided_in_this_method": false}, "notes_on_the_results": {"notes": ["The plasma frequency is 4.41 eV in the ab plane and 4.40 along c, with a root mean square of 4.41. On their own k-mesh, these sums have 0.16 states per eV and atom at the Fermi level.", "The resistivity times λ is 17.8 × 10⁻¹⁶ Ω m² in the ab plane and 19.4 along c, with a harmonic mean of 18.3.", "The remaining notes are on the crystal's structure and ground state.", "The magnetic order is undecided, since the states that were compared may fill their orbitals differently."]}, "run_times": {"this_property": ["r²SCAN single point with band energies, 13 runs (28 atoms, 300 k-points, spin-polarised): from 82 s (bands at 138 k-points) to 8.3 min (bands at 414 k-points) on 16 vCPUs (Intel Xeon), summing to 37 min.", "BoltzTraP2, band interpolation and Boltzmann transport, 5 runs (28 atoms, 18 bands): from 9 s (60 irreducible k-points) to 37 s (2,175 irreducible k-points) on 4 vCPUs (AMD EPYC), summing to 76 s.", "Together these used 10 vCPU-hours."]}}